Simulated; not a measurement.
{"formula": "Si2SeS3", "space_group": "Cm", "property": "lattice thermal conductivity", "of": {"temperature_K": 300}, "method": {"name": "the phonons' Boltzmann equation by relaxation times, with three-phonon and isotope scattering, and wave-like tunnelling between branches, on forces from r²SCAN+rVV10", "program": "The DFT code and phono3py 4.13, with our own scripts for the force constants", "known_error": "In our tests near 300 K, some in PBEsol, crystals that were too anharmonic for this method or had imaginary modes came out at 0.3 to 4 times the measured value."}, "notes": ["Se and S are ordered here on sites with like surroundings, over which a real sample may mix them at random. The conductivity is the ordered model's. Scattering by disorder is left out, so the disordered alloy's may be several times lower, above all where it mixes unlike masses.", "An element's sites are numbered in the order in which the structure lists them.", "Wavevectors q are in the reciprocal axes of the conventional cell.", "The remaining notes are on the crystal's structure and ground state.", "The gap in r²SCAN+rVV10 is typically 20 to 30% too narrow, by our tests."], "caution": "Some of these results are doubtful; see the notes after them.", "values": {"conductivity_W_per_m_K": null}, "structure": {"cell": {"a": 11.173, "b": 5.597, "c": 5.618, "beta": 119.97}, "sites": [["Si", "4b", 0, 0.2472, 0], ["Se", "2a", 0.3722, 0, 0.6461], ["S", "2a", 0.1181, 0, 0.9115], ["S", "2a", 0.6164, 0, 0.3186], ["S", "2a", 0.8865, 0, 0.1012]], "relaxed_in": "r²SCAN+rVV10", "starting_structure": "a calculated one from the Open Quantum Materials Database"}, "ground_state": {"method": "r²SCAN+rVV10", "program": "dft", "energy_above_hull_meV_per_atom": 13, "magnetic_order": "none"}, "notes_on_the_results": {"notes": ["The conductivity isn't settled, since the fitted force constants give imaginary phonons, among them a long sound wave of 3i cm⁻¹ at q = (0, 1/9, 0) (in the Brillouin zone of Cm), moving the atoms mostly along c, with 42% of its kinetic energy on S (14% on S2 and 14% on S1), 35% on Se and 24% on Si, which may be the fit's error or a real instability.", "With the imaginary modes simply left out, phono3py gives 6.3 W/(m K) at 300 K, as a mean over directions, with principal values from 0.85 to 17. That is by relaxation times and tunnelling, and without four-phonon scattering. It may be far off, and counts as no value. In our test in DFT, five real crystals with modes of up to 110i cm⁻¹ came out at 0.3 to 1.9 times their measured conductivities.", "In its harmonic spectrum, by frozen waves, a mode at Γ or on the zone's boundary is too soft, beside the calculation's noise, to be sure of its frequency or that it's real."]}, "run_times": {"this_property": ["Drawing of randomly displaced supercells: 1 s on 4 vCPUs (AMD EPYC).", "r²SCAN+rVV10 single point, 94 runs: from 6 s to 11 s (both of those: 30 atoms, 9 k-points) on 16 vCPUs (AMD EPYC), summing to 13 min.", "r²SCAN+rVV10 single point, 154 runs: from 8 s (18 atoms, 12 k-points) to 17 s (24 atoms, 12 k-points) on 4 vCPUs (AMD EPYC), summing to 33 min.", "r²SCAN DFPT permittivity and Born charges with their ground state (6 atoms, 4×4×4 k-mesh, further k-points of its own for the field's response): 12 s on 16 vCPUs (AMD EPYC).", "phono3py, harmonic phonons, after a fit of force constants to given forces (6 atoms, 2,366 q-points): 51 s on 16 vCPUs (Intel Xeon).", "phono3py, phonon Boltzmann transport by relaxation times with three-phonon scattering, after a fit of force constants to given forces (6 atoms, 2,366 q-points): 5.4 min on 16 vCPUs (Intel Xeon).", "Together these used 7.4 vCPU-hours."]}}